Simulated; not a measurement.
{"formula": "SrZnIO6", "space_group": "P312", "property": "band gap", "method": {"name": "HSE06, without phonons or spin–orbit coupling", "program": "The DFT code, with its own PAW data", "known_error": "We have no test on such magnets, and in our tests on 44 magnetic insulators of 3d metals HSE06 missed the measured gap by 0.7 eV on average."}, "notes": ["HSE06 with spin–orbit coupling isn't set up here for magnets.", "Spin–orbit coupling, which is left out, may change this gap.", "The remaining notes are on the crystal's structure and ground state.", "Without a U, r²SCAN can turn an insulating oxide or halide with moments into a metal.", "r²SCAN can give a metal moments that are too large, or that the real one lacks, and can choose the wrong order."], "caution": "The crystal's structure or ground state is in some doubt; see the notes after the results.", "structure": {"cell": {"a": 5.214, "c": 5.339}, "sites": [["Sr", "1a", 0, 0, 0], ["Zn", "1d", "1/3", "2/3", 0.5], ["I", "1f", "2/3", "1/3", 0.5], ["O", "6l", 0.3905, 0.0239, 0.703]], "relaxed_in": "r²SCAN", "starting_structure": "a calculated one from the Alexandria database"}, "values": {"band_gap_eV": 0.38, "gap_type": null, "least_direct_gap_eV": null, "band_gap_with_spin_orbit_eV": null, "sizes_of_the_largest_moments_within_atomic_spheres_μB": {"O": 0.27, "Zn": 0.11}}, "ground_state": {"method": "r²SCAN", "program": "dft", "energy_above_hull_meV_per_atom": 68, "band_gap_eV": 0.0, "band_gap_with_spin_orbit_eV": 0.0, "magnetic_order": "ferromagnetic", "kind_of_order_is_decided_in_this_method": false}, "notes_on_the_results": {"notes": ["By itself the majority spin has a gap of 4.40 eV, and the minority spin one of 0.38.", "The band edges were sought over the whole zone, but the least direct gap wasn't.", "HSE06's state is the lowest that the DFT code found in a search among other orbitals, spin states and valences, in the ground state's cell and magnetic order.", "It lies 6.2 meV per atom below the state that HSE06 reaches without a search, which has no gap.", "Atoms of O whose moments are alike in size in r²SCAN, at about 0.14 μB, have from 0.09 to 0.27 μB in it.", "Its electrons have less symmetry than the structure, which wasn't relaxed in that state.", "A distortion would probably widen the gap.", "The search can miss a lower state, and doesn't try orders of the charges or orbitals that need a larger cell.", "The gap is from a k-mesh of 125 points, and changes by under 1% on one of 343.", "The remaining notes are on the crystal's structure and ground state.", "The magnetic order is undecided, since the lowest states are too close to rank with confidence."]}, "run_times": {"this_property": ["HSE06 single point (9 atoms, 5×5×5 k-mesh, spin-polarised): 28 s on 16 vCPUs (Intel Xeon).", "HSE06 search for a lower state of the electrons (9 atoms, 5×5×5 k-mesh, spin-polarised): 3.4 min on 16 vCPUs (Intel Xeon).", "HSE06 single point with a search for the band edges (9 atoms, 5×5×5 k-mesh, spin-polarised): 33 s on 16 vCPUs (Intel Xeon).", "HSE06 single point with a search for the band edges, on a denser k-mesh (9 atoms, 7×7×7 k-mesh, spin-polarised): 85 s on 16 vCPUs (Intel Xeon).", "Together these used 93 vCPU-minutes."]}}